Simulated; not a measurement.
{"formula": "K3VSi2O7", "space_group": "Cmcm", "property": "electric field gradients and quadrupole couplings", "method": {"name": "r²SCAN+U (U = 1 eV on V)", "program": "dft", "known_error": "In our tests on 74 crystals, none a known magnet or with a U, 83 quadrupole couplings lay typically 10% from the measured ones, but small ones can be far off, and in four salts with nearly degenerate d orbitals Fe's Mössbauer splittings were mostly 1.6 to 3 times too large."}, "notes": ["The gradients are for atoms at rest. Vzz is the tensor's principal value of largest size. A coupling is the size of eQVzz/h, for the isotope's tabulated quadrupole moment Q (Stone, IAEA, INDC(NDS)-0833, 2021). A site's number counts its element's sites in the structure's order.", "The gradients are those of the magnetic state, whose order, uneven filling of the orbitals or slight distortion can give a site a gradient or an asymmetry that the structure's symmetry forbids. Where it makes a site's atoms differ, the largest is given. An NQR line leaves out the hyperfine field of that order, which would split it.", "The remaining notes are on the crystal's structure and ground state.", "In our tests on oxides, the gap in r²SCAN with a U missed measured ones by 0.5 eV on average, and was about as often too wide as too narrow.", "r²SCAN+U can choose the wrong magnetic order, or give one to a crystal that really has none.", "With a U, an order of the d orbitals can distort a crystal far more than it really does."], "caution": "The crystal's structure or ground state is in some doubt; see the notes after the results.", "values": {"sites": {"K1": {"Vzz_1e21_V_per_m2": -5.22, "asymmetry": 0.05, "isotope": "39K", "quadrupole_coupling_size_MHz": 7.61, "highest_NQR_line_MHz": 3.81}, "K2": {"Vzz_1e21_V_per_m2": 5.22, "asymmetry": 0.24, "isotope": "39K", "quadrupole_coupling_size_MHz": 7.61, "highest_NQR_line_MHz": 3.84}, "V": {"Vzz_1e21_V_per_m2": -7.8, "asymmetry": 0.09, "Vzz_axis": "towards a neighbouring O", "isotope": "51V", "quadrupole_coupling_size_MHz": 9.81, "highest_NQR_line_MHz": 2.1}, "Si": {"Vzz_1e21_V_per_m2": 2.52, "asymmetry": 0.48}, "O1": {"Vzz_1e21_V_per_m2": 8.84, "asymmetry": 0.02, "isotope": "17O", "quadrupole_coupling_size_MHz": 5.47, "highest_NQR_line_MHz": 1.64}, "O2": {"Vzz_1e21_V_per_m2": 6.48, "asymmetry": 0.15, "isotope": "17O", "quadrupole_coupling_size_MHz": 4.01, "highest_NQR_line_MHz": 1.2}, "O3": {"Vzz_1e21_V_per_m2": 6.72, "asymmetry": 0.28, "isotope": "17O", "quadrupole_coupling_size_MHz": 4.16, "highest_NQR_line_MHz": 1.23}}}, "structure": {"cell": {"a": 5.48, "b": 9.649, "c": 13.459}, "sites": [["K", "4c", 0, 0.007, 0.25], ["K", "8f", 0, 0.3351, 0.0949], ["V", "4a", 0, 0, 0], ["Si", "8f", 0, 0.3345, 0.6272], ["O", "4c", 0, 0.6464, 0.25], ["O", "8f", 0, 0.1722, 0.5994], ["O", "16h", 0.2425, 0.4124, 0.5862]], "relaxed_in": "r²SCAN+U (U = 1 eV on V)", "starting_structure": "a guess, made by putting other elements into another crystal's structure, and relaxing or resizing it with learned potentials"}, "ground_state": {"method": "r²SCAN+U", "program": "dft", "energy_above_hull_meV_per_atom": 0, "magnetic_order": "antiferromagnetic"}, "notes_on_the_results": {"notes": ["Among the atoms of V, Vzz lies along 2 different directions.", "By Löwdin's projections, V's d orbitals hold 3.18 electrons, and dxy + dx²−y² − (dxz + dyz)/2 − dz² is −0.70, with z along the axis of Vzz. These counts move charge from anions to cations, so they compare only between sites with like neighbours, and to about 0.03 electron. A positive imbalance makes Vzz more positive, but uneven p orbitals, which aren't counted, often outweigh it.", "The remaining notes are on the crystal's structure and ground state.", "The crystal's relaxation began in space group P6_3/mmc with 26 atoms in the primitive cell, and didn't keep that symmetry.", "The electrons with a U may settle in several states, and this is the lowest that a search found in this cell."]}, "run_times": {"this_property": ["r²SCAN+U single point with electric field gradients (52 atoms, 60 k-points, spin-polarised): 38 s on 16 vCPUs (Intel Xeon).", "r²SCAN+U single point (52 atoms, 60 k-points, spin-polarised): 59 s on 16 vCPUs (Intel Xeon).", "Together these used 26 vCPU-minutes."]}}